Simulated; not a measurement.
{"formula": "MgGa2TeSe3", "space_group": "P1", "property": "piezoelectric response", "method": {"name": "r²SCAN+rVV10, from the Berry phases and stresses of strained cells, the Born charges and the vibrations at Γ, at 0 K, with the response to a field in r²SCAN", "program": "dft", "known_error": "In our tests of r²SCAN on three crystals like wurtzite, d₃₃ was 2 to 20% from the measured one, and a soft crystal's coefficients, or those whose electrons' and atoms' parts largely cancel, can be much further off."}, "notes": ["The coefficients are the independent ones of one domain, in Voigt's notation, with x along a and y in the plane of a and b. e is for a held strain, and d for a free crystal. Both change sign in the inverted crystal.", "The values leave out spin–orbit coupling.", "The remaining notes are on the crystal's structure and ground state.", "The gap in r²SCAN+rVV10 is typically 20 to 30% too narrow, by our tests.", "With spin–orbit coupling a gap in r²SCAN+rVV10 is usually too narrow, so it needn't be nearer the real one than the gap without."], "caution": "Some of these results are doubtful; see the notes after them.", "structure": {"cell": {"a": 5.793, "b": 5.902, "c": 6.788, "alpha": 114.2, "beta": 114.46, "gamma": 91.08}, "sites": [["Mg", "1a", 0, 0, 0], ["Ga", "1a", 0.2162, 0.741, 0.4792], ["Ga", "1a", 0.4719, 0.5121, 0.9875], ["Te", "1a", 0.5948, 0.1405, 0.7038], ["Se", "1a", 0.0963, 0.6036, 0.7213], ["Se", "1a", 0.3761, 0.402, 0.2564], ["Se", "1a", 0.8447, 0.8723, 0.2533]], "relaxed_in": "r²SCAN+rVV10", "starting_structure": "a calculated one from the Open Quantum Materials Database"}, "values": {"largest_longitudinal_e_C_per_m2": 0.2, "largest_longitudinal_d_pC_per_N": 3.5, "largest_shear_d_pC_per_N": 6.9, "size_of_hydrostatic_d_pC_per_N": 0.6, "largest_longitudinal_g_mV_m_per_N": 41.3, "largest_thickness_coupling_k2_percent": 0.6, "largest_shear_thickness_coupling_k2_percent": 1.3, "largest_clamped_film_e31f_C_per_m2": 0.2, "largest_harvesting_figure_GPa": 0.46, "e_C_per_m2": {"e11": -0.06, "e12": 0.0, "e13": -0.03, "e14": 0.09, "e15": 0.01, "e16": -0.01, "e21": -0.01, "e22": -0.01, "e23": -0.01, "e24": 0.01, "e25": 0.11, "e26": -0.02, "e31": 0.0, "e32": 0.04, "e33": -0.02, "e34": 0.01, "e35": -0.05, "e36": 0.16}, "d_pC_per_N": {"d11": -1.6, "d12": 0.8, "d13": 0.2, "d14": 3.2, "d15": 0.2, "d16": -0.1, "d21": -0.1, "d22": -0.1, "d23": 0.2, "d24": 0.2, "d25": 3.4, "d26": -0.9, "d31": -0.5, "d32": 1.5, "d33": -1.1, "d34": 0.6, "d35": -1.9, "d36": 6.6}}, "ground_state": {"method": "r²SCAN+rVV10", "program": "dft", "energy_above_hull_meV_per_atom": 23, "magnetic_order": "none"}, "notes_on_the_results": {"notes": ["Elastic constants, with the atoms free and no field: C₁₁ = 54.4, C₁₂ = 24.8, C₁₃ = 33.2, C₂₂ = 54.8, C₂₃ = 32.8, C₃₃ = 54.1, C₄₄ = 31.2, C₅₅ = 31.4 and C₆₆ = 25.2 GPa, among others.", "The longitudinal e is largest in size along (x, y, z) = (−0.62, −0.55, 0.56), at +0.20 C/m². Of that, −0.52 comes from the electrons with the atoms held, and +0.72 from the atoms' shifts.", "A plate's most nearly longitudinal thickness vibration has a coupling k² of up to 0.6%, with the plate's normal along (x, y, z) = (−0.65, −0.56, 0.52). Along it, the static permittivity with the cell held is 9.0, and the stiffness against stretching is 84 GPa. A shear thickness vibration's k² is up to 1.3%, with the normal along (x, y, z) = (0.04, −0.70, 0.71). Its motion is along (x, y, z) = (1.00, −0.01, −0.01), with an e of 0.17 C/m² in size and a stiffness at zero field of 26.9 GPa. The static permittivity along that normal is 9.2.", "In a film that its substrate holds in the plane, the transverse coefficient e₃₁,f, which is the charge on its faces for a stretch in the plane, is up to 0.20 C/m² in size, with the film's normal along (x, y, z) = (0.03, 0.00, 1.00). With that normal, e₃₁,f is +0.20 C/m² for a stretch along (x, y, z) = (0.66, 0.75, −0.02), against −0.13 for one across that. Of the +0.20, −0.48 comes from the electrons with the atoms held, and +0.68 from the atoms' shifts. The harvesting figure e₃₁,f²/ε is up to 0.46 GPa, with the normal along (x, y, z) = (0.03, 0.00, 1.00), where the film's relative permittivity is 9.7.", "In size, the largest longitudinal d is 3.5 pC/N, along (x, y, z) = (0.63, −0.44, 0.64). The largest voltage coefficient g of a plate with electrodes on its faces, which is d over the free crystal's permittivity, both along its normal, is 41.3 mV m/N, along (x, y, z) = (0.64, −0.45, 0.63). The largest shear coefficient of any cut is 6.9 pC/N in size, with the field along (x, y, z) = (0.00, 0.03, 1.00), and the shear in the plane normal to the field. The hydrostatic coefficient, which is the polarisation that an equal pressure on all sides gives, is 0.6 pC/N in size.", "The electrons' and the atoms' parts largely cancel, so e and the figures that follow from it are rough."]}, "run_times": {"this_property": ["r²SCAN+rVV10 finite-difference Γ-point phonons with their ground state (7 atoms, 100 k-points): 3.7 min on 16 vCPUs (Intel Xeon).", "r²SCAN DFPT permittivity and Born charges with their ground state (7 atoms, 100 k-points, further k-points of its own for the field's response): 68 s on 16 vCPUs (AMD EPYC).", "r²SCAN+rVV10 single point with Berry-phase polarisation, 13 runs (7 atoms, 100 k-points): 26 to 54 s each on 4 vCPUs (Intel Xeon), summing to 9.8 min.", "Together these used 1.9 vCPU-hours."]}}